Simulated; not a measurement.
{"formula": "Ni4PdAlAs", "space_group": "P4/mmm", "property": "band gap", "method": {"name": "HSE06, without phonons or spin–orbit coupling", "program": "dft", "known_error": "In our tests HSE06 closed several narrow gaps, of up to 0.3 eV, and an optical one of 0.75 eV. A zero can also be false where the real crystal has a lower symmetry."}, "values": {"band_gap_eV": 0.0}, "structure": {"cell": {"a": 3.677, "c": 6.491}, "sites": [["Ni", "4i", 0, 0.5, 0.2835], ["Pd", "1a", 0, 0, 0], ["Al", "1c", 0.5, 0.5, 0], ["As", "1b", 0, 0, 0.5]], "relaxed_in": "r²SCAN", "starting_structure": "a calculated one from the Open Quantum Materials Database"}, "ground_state": {"method": "r²SCAN", "program": "dft", "energy_above_hull_meV_per_atom": 11, "band_gap_eV": 0.0, "magnetic_order": "none"}, "run_times": {"this_property": ["HSE06 single point with band energies (7 atoms, 216 k-points, bands at 6 k-points): 1.8 min on 16 vCPUs (AMD EPYC)."]}}